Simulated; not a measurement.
{"formula": "YPt3Al5", "space_group": "Pnma", "property": "electric field gradients and quadrupole couplings", "method": {"name": "r²SCAN", "program": "dft", "known_error": "These runs use's own PAW data, which differ from the ground state's."}, "notes": ["The gradients are for atoms at rest. Vzz is the tensor's principal value of largest size. A coupling is the size of eQVzz/h, for the isotope's tabulated quadrupole moment Q (Stone, IAEA, INDC(NDS)-0833, 2021). A site's number counts its element's sites in the structure's order.", "Spin–orbit coupling is left out, which can move the gradients at and beside Pt. In our tests it moved some heavy elements' by next to nothing, and Bi's in Bi₂Se₃ by over half."], "caution": "Some of these results are doubtful; see the notes after them.", "structure": {"cell": {"a": 20.468, "b": 4.086, "c": 7.317}, "sites": [["Y", "4c", 0.1394, 0.25, 0.1171], ["Pt", "4c", 0.2407, 0.25, 0.6267], ["Pt", "4c", 0.4147, 0.25, 0.9192], ["Pt", "4c", 0.4262, 0.25, 0.3402], ["Al", "4c", 0.0164, 0.25, 0.3847], ["Al", "4c", 0.1184, 0.25, 0.6468], ["Al", "4c", 0.2911, 0.25, 0.9356], ["Al", "4c", 0.2992, 0.25, 0.3201], ["Al", "4c", 0.4921, 0.25, 0.6308]], "relaxed_in": "r²SCAN", "starting_structure": "a guess, made by putting other elements into another crystal's structure, and relaxing or resizing it with learned potentials"}, "values": {"sites": {"Y": {"Vzz_1e21_V_per_m2": -5.18, "asymmetry": 0.14}, "Pt1": {"Vzz_1e21_V_per_m2": 17.9, "asymmetry": 0.11, "Vzz_axis": "at 26° to its shortest bond (to Al)"}, "Pt2": {"Vzz_1e21_V_per_m2": -8.63, "asymmetry": 0.4, "Vzz_axis": "at 60° to its shortest bond (to Al)"}, "Pt3": {"Vzz_1e21_V_per_m2": 8.06, "asymmetry": 0.51, "Vzz_axis": "along c"}, "Al1": {"Vzz_1e21_V_per_m2": 1.63, "asymmetry": 0.67, "isotope": "27Al", "quadrupole_coupling_size_MHz": 5.76, "highest_NQR_line_MHz": 1.61}, "Al2": {"Vzz_1e21_V_per_m2": 0.98, "asymmetry": 0.79, "isotope": "27Al", "quadrupole_coupling_size_MHz": 3.48, "highest_NQR_line_MHz": 0.952}, "Al3": {"Vzz_1e21_V_per_m2": -0.78, "asymmetry": 0.03, "isotope": "27Al", "quadrupole_coupling_size_MHz": 2.78, "highest_NQR_line_MHz": 0.834}, "Al4": {"Vzz_1e21_V_per_m2": -0.54, "asymmetry": 0.01, "isotope": "27Al", "quadrupole_coupling_size_MHz": 1.92, "highest_NQR_line_MHz": 0.575}, "Al5": {"Vzz_1e21_V_per_m2": -0.7, "asymmetry": 0.65, "isotope": "27Al", "quadrupole_coupling_size_MHz": 2.49, "highest_NQR_line_MHz": 0.696}}}, "ground_state": {"method": "r²SCAN", "program": "dft", "energy_above_hull_meV_per_atom": 0, "magnetic_order": "none"}, "notes_on_the_results": {"notes": ["At Pt3, a coarser mesh of k-points changes the gradient by 7%.", "By Löwdin's projections in the DFT code, Pt1's d orbitals hold 9.05 electrons, and dxy + dx²−y² − (dxz + dyz)/2 − dz² is −0.04, with z along the axis of Vzz; Pt2's d orbitals hold 9.03 electrons, and dxy + dx²−y² − (dxz + dyz)/2 − dz² is −0.01, with z along the axis of Vzz; Pt3's d orbitals hold 9.03 electrons, and dxy + dx²−y² − (dxz + dyz)/2 − dz² is −0.02, with z along the axis of Vzz. These counts move charge from anions to cations, so they compare only between sites with like neighbours, and to about 0.03 electron. A positive imbalance makes Vzz more positive, but uneven p orbitals, which aren't counted, often outweigh it.", "The gradient at Pt1, Pt2 and Pt3 is what is left of large parts that cancel.", "At Y, Al1, Al2, Al3, Al4 and Al5, a coarser mesh of k-points may change the gradient by up to a quarter, or by 0.04 × 10²¹ V/m² where it is small.", "We haven't compared a gradient at Pt1, Pt2 and Pt3 with measurement, so the known error doesn't cover it."]}, "run_times": {"this_property": ["r²SCAN single point with electric field gradients (36 atoms, 180 k-points): 1.8 min on 4 vCPUs (Intel Xeon).", "r²SCAN single point with electric field gradients on a coarser k-mesh as a check (36 atoms, 100 k-points): 1.7 min on 4 vCPUs (Intel Xeon).", "r²SCAN single point (36 atoms, 160 k-points): 45 s on 16 vCPUs (AMD EPYC).", "Together these used 26 vCPU-minutes."]}}